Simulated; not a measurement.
{"formula": "YInGa2I6", "space_group": "R3", "property": "relaxed structure and formation energy", "method": {"name": "r²SCAN+rVV10", "program": "our DFT code"}, "notes": ["A learned potential took the relaxation's first steps, and DFT finished it. No distortion of lower symmetry was looked for, except any that an order of spins or orbitals brings, so the crystal may be unstable against one.", "The values with spin–orbit coupling rest on a further run, with no atom moved. All the others leave it out. In our tests on six compounds, our DFT code and VASP differed by 0.01 eV per atom on average in the coupling's effect on the formation energy.", "The hull is built from a list of measured and predicted phases of these elements, in the same method. Most of those were relaxed by a learned potential and then loosely by DFT, which in a few left the potential's cell as it was.", "In our tests the cohesive energies of 22 transition metals missed by 0.4 eV per atom on average, and a compound carries its elements' errors in proportion.", "A label such as Ga1 counts that element's sites, in the structure's order.", "Our list of phases has no other structure of this formula, so none was compared.", "The gap of a halide in r²SCAN+rVV10 is typically 25 to 35% too narrow, by our tests."], "structure": {"cell": {"a": 7.993, "c": 22.159}, "sites": [["Y", "3a", 0, 0, 0], ["In", "3a", 0, 0, 0.4926], ["Ga", "3a", 0, 0, 0.1835], ["Ga", "3a", 0, 0, 0.6727], ["I", "9b", 0.0207, 0.3518, 0.5917], ["I", "9b", 0.043, 0.6915, 0.7507]], "relaxed_in": "r²SCAN+rVV10", "before_relaxation": {"source": "a calculated one from the Alexandria database", "space_group": "R3", "cell": {"a": 8.221, "c": 22.429}, "sites": [["Y", "3a", 0, 0, 0], ["In", "3a", 0, 0, 0.4923], ["Ga", "3a", 0, 0, 0.1855], ["Ga", "3a", 0, 0, 0.6782], ["I", "9b", 0.031, 0.3474, 0.5941], ["I", "9b", 0.0497, 0.6841, 0.7523]]}}, "values": {"formation_energy_eV_per_atom": -0.819, "energy_above_hull_meV_per_atom": 102, "cohesive_energy_eV_per_atom": 3.0, "band_gap_eV": 2.06, "gap_is_direct": false, "least_direct_gap_eV": 2.33, "density_g_per_cm3": 4.49, "volume_Å3_per_atom": 40.87, "magnetic_order": "none", "formation_energy_with_spin_orbit_eV_per_atom": -0.803, "band_gap_with_spin_orbit_eV": 2.01, "least_direct_gap_with_spin_orbit_eV": 2.28, "dimensions_of_bonding": 3, "is_polar": true, "nearest_neighbours_Å": {"Y–I": 3.01, "Ga–I": 3.17, "In–I": 3.38}, "neighbours": {"Y": "6 I (3 at 3.01 and 3 at 3.06 Å) [YI₆ octahedron, angles 87 to 93°]", "In": "6 I (3 at 3.38 and 3 at 3.51 Å) [InI₆ octahedron, angles 85 to 98°]", "Ga1": "6 I (3 at 3.22 and 3 at 3.28 Å) [GaI₆ octahedron, angles 80 to 96°]", "Ga2": "6 I (3 at 3.17 and 3 at 3.27 Å) [GaI₆ octahedron, angles 82 to 93°]", "I1": "1 Y at 3.01 Å, 2 Ga at 3.22 and 3.27 Å and 1 In at 3.51 Å", "I2": "1 Y at 3.06 Å, 2 Ga at 3.17 and 3.28 Å and 1 In at 3.38 Å"}, "shortest_distances_of_other_pairs_Å": {"In–Ga": 3.99}, "lowest_mixture_of_other_formulas": [{"formula": "InGaI3", "space_group": "P2_1/c", "share_of_atoms": 0.5, "formation_energy_eV_per_atom": -0.542, "structure_is_from": "OQMD"}, {"formula": "YI3", "space_group": "R-3", "share_of_atoms": 0.4, "formation_energy_eV_per_atom": -1.624, "structure_is_from": "the Materials Project"}, {"formula": "Ga", "share_of_atoms": 0.1}], "energy_above_that_mixture_meV_per_atom": 102}, "notes_on_the_results": {"notes": ["Through its 6 I, Y shares a face with 1 Ga, edges with 3 Ga, and corners with 6 In and 3 Ga. Through its 6 I, In shares a face with 1 Ga, edges with 3 Ga, and corners with 6 Y and 3 Ga. Through its 6 I, Ga1 shares a face with 1 Y, edges with 3 In, and corners with 3 Y and 6 Ga (Ga–I–Ga 125 to 140°). Through its 6 I, Ga2 shares a face with 1 In, edges with 3 Y, and corners with 3 In and 6 Ga (Ga–I–Ga 125 to 140°).", "The formation energy is relative to hcp Y (ferromagnetic in r²SCAN+rVV10, unlike the real metal; the moments lower that metal by about 40 meV per Y atom), fcc In, α-Ga and solid I₂.", "No moments survive from a start with parallel spins.", "The band gap is indirect, from Γ to the zone-boundary point k = (0.5, 0, 0.5). The least direct gap lies at a point near k = (0, 0, 0.17). Here k is in the reciprocal axes of the conventional cell."], "on_the_method": {"known_error": "On compounds with a large volume per atom in our tests, it missed measured formation enthalpies by 0.06 eV per atom and volumes by 1.7% on average. Its competing phases and elements may have used any of our builds. Put on one zero, their energies agreed within 0.13 meV per atom in nine of ten, but about one magnetic run in fifty ended in another state."}}, "run_times": {"relaxation_and_ground_state": ["The learned potential PET-MAD, first guess at the structure, which DFT may not use (10 atoms): 25 s on 4 vCPUs (Intel Xeon).", "Our DFT code, r²SCAN+rVV10 single point, 2 runs (10 atoms): 8 s (16 k-points) and 17 s (25 k-points, spin-polarised) on 4 vCPUs (Intel Xeon).", "Our DFT code, r²SCAN+rVV10 relaxation (10 atoms, 25 k-points, 8 steps): 30 s on 4 vCPUs (Intel Xeon).", "Our DFT code, r²SCAN+rVV10 relaxation (10 atoms, 100 k-points, 2 steps): 15 s on 16 vCPUs (Intel Xeon).", "Our DFT code, r²SCAN+rVV10 single point with band energies, 2 runs (10 atoms, 25 k-points): 12 s (bands at 40 k-points) and 15 s (bands at 53 k-points) on 16 vCPUs (Intel Xeon).", "Our DFT code, r²SCAN+rVV10 single point with band energies (10 atoms, 25 k-points, bands at 9 k-points): 17 s on 4 vCPUs (Intel Xeon).", "Our DFT code, r²SCAN+rVV10+SOC single point with band energies (10 atoms, 16 k-points, bands at 9 k-points): 14 s on 16 vCPUs (Intel Xeon).", "Together these used 21 vCPU-minutes."]}}